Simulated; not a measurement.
{"series": "Core levels after adsorption of Pt(MeCp)Me3 on hydroxylated crystalline oxides", "what_changes": "the oxide", "about": "These values are gathered from the members' own records, and the series may have further members that aren't given here. A pair of members is compared in the methods that have both. The methods disagree on it if two put it in opposite orders, each by more than any stated margin, and it's otherwise too close to tell if one is within that margin. Signs are counted likewise. A percentage is null where the mean size is within the margin. Agreement between methods doesn't show that they're right.", "quantities": [{"quantity": "Pt 4f7/2 binding energy from the clean face's vacuum level, in eV", "methods_and_checks": ["Plane-wave PAW DFT in VASP 6.6.1, as the difference of total energies with and without a core hole, corrected on a surface for the hole's periodic images. Each functional takes the same structure, which r²SCAN+rVV10 in our DFT code relaxed, mostly from a learned potential's proposal. Each element's binding energies are tied to one measured line, so the functionals' agreement on their size shows little, and it's their changes between members that test them. The runs have a frozen core, and on our test molecules r²SCAN's 2p shifts of Al, Si, P and S were on average 6 to 7% larger than all-electron PySCF's, by up to 0.6 eV, and some metals' were off by as large a share or more. A small shift whose initial- and final-state parts nearly cancel can be off by a larger one. A member with unlike atoms of an element gives the sort that its note names. Unless the quantity names an element, that atom can be of another element from one member to the next, as the one that binds comes first. Outside metals each face has its own zero, its vacuum level, so a change of binding energy between faces includes that of their potentials, and spectra wouldn't show it as it stands. Members can differ in their site and coverage, and their own records have the known errors."], "members": [{"member": "hydroxylated α-Al₂O₃(0001), with 15.3 bridging OH per nm²", "note": "4f7/2 of Pt in Pt(MeCp)Me3 (which has no bond to the surface), bonded to 8 C; its sort is unchecked against measurements", "r²SCAN": 78.27, "HSE06": 78.27, "PBEsol": 77.94}, {"member": "hydroxylated monoclinic ZrO₂(-111), with 4.5 bridging OH per nm²", "note": "4f7/2 of Pt in Pt(MeCp)Me3, bonded to 8 C; its sort is unchecked against measurements", "r²SCAN": 78.37, "HSE06": 78.38, "PBEsol": 78.03}], "agreement": {"margin": 0.1, "all methods": {"on_each_member's_sign": {"agree": 2, "disagree": 0}, "on_each_pair's_order": {"agree": 0, "disagree": 0, "too_close_to_tell": 1}}, "HSE06 against r²SCAN": {"on_each_member's_sign": {"agree": 2, "disagree": 0}, "on_each_pair's_order": {"agree": 0, "disagree": 0, "too_close_to_tell": 1}, "mean_difference": 0.005, "mean_absolute_difference_as_percent_of_the_mean_size": 0.0, "mean_absolute_difference_in_changes_between_members_as_percent_of_their_mean_size": 10.0}, "PBEsol against r²SCAN": {"on_each_member's_sign": {"agree": 2, "disagree": 0}, "on_each_pair's_order": {"agree": 0, "disagree": 0, "too_close_to_tell": 1}, "mean_difference": -0.335, "mean_absolute_difference_as_percent_of_the_mean_size": 0.4, "mean_absolute_difference_in_changes_between_members_as_percent_of_their_mean_size": 10.0}}}, {"quantity": "shift from free Pt(MeCp)Me3's Pt bonded to 8 C, in eV", "methods_and_checks": ["Plane-wave PAW DFT in VASP 6.6.1, as the difference of total energies with and without a core hole, corrected on a surface for the hole's periodic images. Each functional takes the same structure, which r²SCAN+rVV10 in our DFT code relaxed, mostly from a learned potential's proposal. Each element's binding energies are tied to one measured line, so the functionals' agreement on their size shows little, and it's their changes between members that test them. The runs have a frozen core, and on our test molecules r²SCAN's 2p shifts of Al, Si, P and S were on average 6 to 7% larger than all-electron PySCF's, by up to 0.6 eV, and some metals' were off by as large a share or more. A small shift whose initial- and final-state parts nearly cancel can be off by a larger one. A member with unlike atoms of an element gives the sort that its note names. Unless the quantity names an element, that atom can be of another element from one member to the next, as the one that binds comes first. Outside metals each face has its own zero, its vacuum level, so a change of binding energy between faces includes that of their potentials, and spectra wouldn't show it as it stands. Members can differ in their site and coverage, and their own records have the known errors."], "members": [{"member": "hydroxylated α-Al₂O₃(0001), with 15.3 bridging OH per nm²", "note": "4f7/2 of Pt in Pt(MeCp)Me3 (which has no bond to the surface), bonded to 8 C; counted from free Pt(MeCp)Me3's Pt bonded to 8 C; its sort is unchecked against measurements", "r²SCAN": -0.72, "HSE06": -0.73, "PBEsol": -0.76}, {"member": "hydroxylated monoclinic ZrO₂(-111), with 4.5 bridging OH per nm²", "note": "4f7/2 of Pt in Pt(MeCp)Me3, bonded to 8 C; counted from free Pt(MeCp)Me3's Pt bonded to 8 C; its sort is unchecked against measurements", "r²SCAN": -0.62, "HSE06": -0.61, "PBEsol": -0.68}], "agreement": {"margin": 0.1, "all methods": {"on_each_member's_sign": {"agree": 2, "disagree": 0}, "on_each_pair's_order": {"agree": 0, "disagree": 0, "too_close_to_tell": 1}}, "HSE06 against r²SCAN": {"on_each_member's_sign": {"agree": 2, "disagree": 0}, "on_each_pair's_order": {"agree": 0, "disagree": 0, "too_close_to_tell": 1}, "mean_difference": 0.0, "mean_absolute_difference_as_percent_of_the_mean_size": 1.5, "mean_absolute_difference_in_changes_between_members_as_percent_of_their_mean_size": null}, "PBEsol against r²SCAN": {"on_each_member's_sign": {"agree": 2, "disagree": 0}, "on_each_pair's_order": {"agree": 0, "disagree": 0, "too_close_to_tell": 1}, "mean_difference": -0.05, "mean_absolute_difference_as_percent_of_the_mean_size": 7.5, "mean_absolute_difference_in_changes_between_members_as_percent_of_their_mean_size": null}}}, {"quantity": "C 1s binding energy from the clean face's vacuum level, in eV", "methods_and_checks": ["Plane-wave PAW DFT in VASP 6.6.1, as the difference of total energies with and without a core hole, corrected on a surface for the hole's periodic images. Each functional takes the same structure, which r²SCAN+rVV10 in our DFT code relaxed, mostly from a learned potential's proposal. Each element's binding energies are tied to one measured line, so the functionals' agreement on their size shows little, and it's their changes between members that test them. The runs have a frozen core, and on our test molecules r²SCAN's 2p shifts of Al, Si, P and S were on average 6 to 7% larger than all-electron PySCF's, by up to 0.6 eV, and some metals' were off by as large a share or more. A small shift whose initial- and final-state parts nearly cancel can be off by a larger one. A member with unlike atoms of an element gives the sort that its note names. Unless the quantity names an element, that atom can be of another element from one member to the next, as the one that binds comes first. Outside metals each face has its own zero, its vacuum level, so a change of binding energy between faces includes that of their potentials, and spectra wouldn't show it as it stands. Members can differ in their site and coverage, and their own records have the known errors."], "members": [{"member": "hydroxylated α-Al₂O₃(0001), with 15.3 bridging OH per nm²", "note": "1s of C in Pt(MeCp)Me3 (which has no bond to the surface), bonded to H, 2 C and Pt; its sort is unchecked against measurements", "r²SCAN": 289.29, "HSE06": 289.38, "PBEsol": 289.38}, {"member": "hydroxylated monoclinic ZrO₂(-111), with 4.5 bridging OH per nm²", "note": "1s of C in Pt(MeCp)Me3, bonded to H, 2 C and Pt, and to Zr of the surface; its sort is unchecked against measurements", "r²SCAN": 289.19, "HSE06": 289.29, "PBEsol": 289.27}], "agreement": {"margin": 0.1, "all methods": {"on_each_member's_sign": {"agree": 2, "disagree": 0}, "on_each_pair's_order": {"agree": 0, "disagree": 0, "too_close_to_tell": 1}}, "HSE06 against r²SCAN": {"on_each_member's_sign": {"agree": 2, "disagree": 0}, "on_each_pair's_order": {"agree": 0, "disagree": 0, "too_close_to_tell": 1}, "mean_difference": 0.095, "mean_absolute_difference_as_percent_of_the_mean_size": 0.0, "mean_absolute_difference_in_changes_between_members_as_percent_of_their_mean_size": 10.0}, "PBEsol against r²SCAN": {"on_each_member's_sign": {"agree": 2, "disagree": 0}, "on_each_pair's_order": {"agree": 0, "disagree": 0, "too_close_to_tell": 1}, "mean_difference": 0.085, "mean_absolute_difference_as_percent_of_the_mean_size": 0.0, "mean_absolute_difference_in_changes_between_members_as_percent_of_their_mean_size": 10.0}}}, {"quantity": "shift from free Pt(MeCp)Me3's C bonded to H, 2 C and Pt, in eV", "methods_and_checks": ["Plane-wave PAW DFT in VASP 6.6.1, as the difference of total energies with and without a core hole, corrected on a surface for the hole's periodic images. Each functional takes the same structure, which r²SCAN+rVV10 in our DFT code relaxed, mostly from a learned potential's proposal. Each element's binding energies are tied to one measured line, so the functionals' agreement on their size shows little, and it's their changes between members that test them. The runs have a frozen core, and on our test molecules r²SCAN's 2p shifts of Al, Si, P and S were on average 6 to 7% larger than all-electron PySCF's, by up to 0.6 eV, and some metals' were off by as large a share or more. A small shift whose initial- and final-state parts nearly cancel can be off by a larger one. A member with unlike atoms of an element gives the sort that its note names. Unless the quantity names an element, that atom can be of another element from one member to the next, as the one that binds comes first. Outside metals each face has its own zero, its vacuum level, so a change of binding energy between faces includes that of their potentials, and spectra wouldn't show it as it stands. Members can differ in their site and coverage, and their own records have the known errors."], "members": [{"member": "hydroxylated α-Al₂O₃(0001), with 15.3 bridging OH per nm²", "note": "1s of C in Pt(MeCp)Me3 (which has no bond to the surface), bonded to H, 2 C and Pt; counted from free Pt(MeCp)Me3's C bonded to H, 2 C and Pt (the one at 289.97 eV in r²SCAN, 1.43, 1.43 and 2.33 Å from its heavy neighbours); its sort is unchecked against measurements. Of its like atoms that share a line, only the one with the hole gives the shift. They differ in the gas, so a step to another member can include a change of atom.", "r²SCAN": -0.68, "HSE06": -0.68, "PBEsol": -0.72}, {"member": "hydroxylated monoclinic ZrO₂(-111), with 4.5 bridging OH per nm²", "note": "1s of C in Pt(MeCp)Me3, bonded to H, 2 C and Pt, and to Zr of the surface; counted from free Pt(MeCp)Me3's C bonded to H, 2 C and Pt (the one at 290.27 eV in r²SCAN, 1.41, 1.43 and 2.33 Å from its heavy neighbours); its sort is unchecked against measurements", "r²SCAN": -1.07, "HSE06": -1.07, "PBEsol": -1.11}], "agreement": {"margin": 0.1, "all methods": {"on_each_member's_sign": {"agree": 2, "disagree": 0}, "on_each_pair's_order": {"agree": 1, "disagree": 0}}, "HSE06 against r²SCAN": {"on_each_member's_sign": {"agree": 2, "disagree": 0}, "on_each_pair's_order": {"agree": 1, "disagree": 0}, "mean_difference": 0.0, "mean_absolute_difference_as_percent_of_the_mean_size": 0.0, "mean_absolute_difference_in_changes_between_members_as_percent_of_their_mean_size": 0.0}, "PBEsol against r²SCAN": {"on_each_member's_sign": {"agree": 2, "disagree": 0}, "on_each_pair's_order": {"agree": 1, "disagree": 0}, "mean_difference": -0.04, "mean_absolute_difference_as_percent_of_the_mean_size": 4.6, "mean_absolute_difference_in_changes_between_members_as_percent_of_their_mean_size": 0.0}}}, {"quantity": "shift from free Pt(MeCp)Me3's C bonded to 3 H and Pt, in eV", "methods_and_checks": ["Plane-wave PAW DFT in VASP 6.6.1, as the difference of total energies with and without a core hole, corrected on a surface for the hole's periodic images. Each functional takes the same structure, which r²SCAN+rVV10 in our DFT code relaxed, mostly from a learned potential's proposal. Each element's binding energies are tied to one measured line, so the functionals' agreement on their size shows little, and it's their changes between members that test them. The runs have a frozen core, and on our test molecules r²SCAN's 2p shifts of Al, Si, P and S were on average 6 to 7% larger than all-electron PySCF's, by up to 0.6 eV, and some metals' were off by as large a share or more. A small shift whose initial- and final-state parts nearly cancel can be off by a larger one. A member with unlike atoms of an element gives the sort that its note names. Unless the quantity names an element, that atom can be of another element from one member to the next, as the one that binds comes first. Outside metals each face has its own zero, its vacuum level, so a change of binding energy between faces includes that of their potentials, and spectra wouldn't show it as it stands. Members can differ in their site and coverage, and their own records have the known errors."], "members": [{"member": "hydroxylated α-Al₂O₃(0001), with 15.3 bridging OH per nm²", "note": "1s of C in Pt(MeCp)Me3 (which has no bond to the surface), bonded to 3 H and Pt; counted from free Pt(MeCp)Me3's C bonded to 3 H and Pt; its sort is unchecked against measurements", "r²SCAN": -0.66, "HSE06": -0.66, "PBEsol": -0.7}, {"member": "hydroxylated monoclinic ZrO₂(-111), with 4.5 bridging OH per nm²", "note": "1s of C in Pt(MeCp)Me3, bonded to 3 H and Pt; counted from free Pt(MeCp)Me3's C bonded to 3 H and Pt; its sort is unchecked against measurements", "r²SCAN": -0.57, "HSE06": -0.57, "PBEsol": -0.63}], "agreement": {"margin": 0.1, "all methods": {"on_each_member's_sign": {"agree": 2, "disagree": 0}, "on_each_pair's_order": {"agree": 0, "disagree": 0, "too_close_to_tell": 1}}, "HSE06 against r²SCAN": {"on_each_member's_sign": {"agree": 2, "disagree": 0}, "on_each_pair's_order": {"agree": 0, "disagree": 0, "too_close_to_tell": 1}, "mean_difference": 0.0, "mean_absolute_difference_as_percent_of_the_mean_size": 0.0, "mean_absolute_difference_in_changes_between_members_as_percent_of_their_mean_size": null}, "PBEsol against r²SCAN": {"on_each_member's_sign": {"agree": 2, "disagree": 0}, "on_each_pair's_order": {"agree": 0, "disagree": 0, "too_close_to_tell": 1}, "mean_difference": -0.05, "mean_absolute_difference_as_percent_of_the_mean_size": 8.1, "mean_absolute_difference_in_changes_between_members_as_percent_of_their_mean_size": null}}}, {"quantity": "shift from free Pt(MeCp)Me3's C bonded to 3 C and Pt, in eV", "methods_and_checks": ["Plane-wave PAW DFT in VASP 6.6.1, as the difference of total energies with and without a core hole, corrected on a surface for the hole's periodic images. Each functional takes the same structure, which r²SCAN+rVV10 in our DFT code relaxed, mostly from a learned potential's proposal. Each element's binding energies are tied to one measured line, so the functionals' agreement on their size shows little, and it's their changes between members that test them. The runs have a frozen core, and on our test molecules r²SCAN's 2p shifts of Al, Si, P and S were on average 6 to 7% larger than all-electron PySCF's, by up to 0.6 eV, and some metals' were off by as large a share or more. A small shift whose initial- and final-state parts nearly cancel can be off by a larger one. A member with unlike atoms of an element gives the sort that its note names. Unless the quantity names an element, that atom can be of another element from one member to the next, as the one that binds comes first. Outside metals each face has its own zero, its vacuum level, so a change of binding energy between faces includes that of their potentials, and spectra wouldn't show it as it stands. Members can differ in their site and coverage, and their own records have the known errors."], "members": [{"member": "hydroxylated α-Al₂O₃(0001), with 15.3 bridging OH per nm²", "note": "1s of C in Pt(MeCp)Me3 (which has no bond to the surface), bonded to 3 C and Pt; counted from free Pt(MeCp)Me3's C bonded to 3 C and Pt; its sort is unchecked against measurements", "r²SCAN": -0.83, "HSE06": -0.83, "PBEsol": -0.87}, {"member": "hydroxylated monoclinic ZrO₂(-111), with 4.5 bridging OH per nm²", "note": "1s of C in Pt(MeCp)Me3, bonded to 3 C and Pt; counted from free Pt(MeCp)Me3's C bonded to 3 C and Pt; its sort is unchecked against measurements", "r²SCAN": -0.78, "HSE06": -0.77, "PBEsol": -0.83}], "agreement": {"margin": 0.1, "all methods": {"on_each_member's_sign": {"agree": 2, "disagree": 0}, "on_each_pair's_order": {"agree": 0, "disagree": 0, "too_close_to_tell": 1}}, "HSE06 against r²SCAN": {"on_each_member's_sign": {"agree": 2, "disagree": 0}, "on_each_pair's_order": {"agree": 0, "disagree": 0, "too_close_to_tell": 1}, "mean_difference": 0.005, "mean_absolute_difference_as_percent_of_the_mean_size": 0.6, "mean_absolute_difference_in_changes_between_members_as_percent_of_their_mean_size": null}, "PBEsol against r²SCAN": {"on_each_member's_sign": {"agree": 2, "disagree": 0}, "on_each_pair's_order": {"agree": 0, "disagree": 0, "too_close_to_tell": 1}, "mean_difference": -0.045, "mean_absolute_difference_as_percent_of_the_mean_size": 5.6, "mean_absolute_difference_in_changes_between_members_as_percent_of_their_mean_size": null}}}, {"quantity": "shift from free Pt(MeCp)Me3's C bonded to 3 H and C, in eV", "methods_and_checks": ["Plane-wave PAW DFT in VASP 6.6.1, as the difference of total energies with and without a core hole, corrected on a surface for the hole's periodic images. Each functional takes the same structure, which r²SCAN+rVV10 in our DFT code relaxed, mostly from a learned potential's proposal. Each element's binding energies are tied to one measured line, so the functionals' agreement on their size shows little, and it's their changes between members that test them. The runs have a frozen core, and on our test molecules r²SCAN's 2p shifts of Al, Si, P and S were on average 6 to 7% larger than all-electron PySCF's, by up to 0.6 eV, and some metals' were off by as large a share or more. A small shift whose initial- and final-state parts nearly cancel can be off by a larger one. A member with unlike atoms of an element gives the sort that its note names. Unless the quantity names an element, that atom can be of another element from one member to the next, as the one that binds comes first. Outside metals each face has its own zero, its vacuum level, so a change of binding energy between faces includes that of their potentials, and spectra wouldn't show it as it stands. Members can differ in their site and coverage, and their own records have the known errors."], "members": [{"member": "hydroxylated α-Al₂O₃(0001), with 15.3 bridging OH per nm²", "note": "1s of C in Pt(MeCp)Me3 (which has no bond to the surface), bonded to 3 H and C; counted from free Pt(MeCp)Me3's C bonded to 3 H and C; its sort is unchecked against measurements", "r²SCAN": -1.0, "HSE06": -1.0, "PBEsol": -1.05}, {"member": "hydroxylated monoclinic ZrO₂(-111), with 4.5 bridging OH per nm²", "note": "1s of C in Pt(MeCp)Me3, bonded to 3 H and C; counted from free Pt(MeCp)Me3's C bonded to 3 H and C; its sort is unchecked against measurements", "r²SCAN": -0.86, "HSE06": -0.84, "PBEsol": -0.91}], "agreement": {"margin": 0.1, "all methods": {"on_each_member's_sign": {"agree": 2, "disagree": 0}, "on_each_pair's_order": {"agree": 1, "disagree": 0}}, "HSE06 against r²SCAN": {"on_each_member's_sign": {"agree": 2, "disagree": 0}, "on_each_pair's_order": {"agree": 1, "disagree": 0}, "mean_difference": 0.01, "mean_absolute_difference_as_percent_of_the_mean_size": 1.1, "mean_absolute_difference_in_changes_between_members_as_percent_of_their_mean_size": 14.3}, "PBEsol against r²SCAN": {"on_each_member's_sign": {"agree": 2, "disagree": 0}, "on_each_pair's_order": {"agree": 1, "disagree": 0}, "mean_difference": -0.05, "mean_absolute_difference_as_percent_of_the_mean_size": 5.4, "mean_absolute_difference_in_changes_between_members_as_percent_of_their_mean_size": 0.0}}}]}